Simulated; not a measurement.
{"formula": "HgPdSe2", "space_group": "C2/m", "property": "relaxed structure and formation energy", "method": {"name": "r²SCAN+rVV10", "program": "dft", "known_error": "On layered crystals in our tests, it missed measured formation enthalpies by 0.08 eV per atom and volumes by 1.9% on average. Its competing phases and elements may have used any of our builds. Put on one zero, their energies agreed within 0.13 meV per atom in nine of ten, but about one magnetic run in fifty ended in another state."}, "notes": ["A learned potential took the relaxation's first steps, and DFT finished it. No distortion of lower symmetry was looked for, except any that an order of spins or orbitals brings, so the crystal may be unstable against one.", "The values with spin–orbit coupling rest on a further run, with no atom moved. All the others leave it out.", "The hull is built from a list of measured and predicted phases of these elements, in the same method. Most of those were relaxed by a learned potential and then loosely by DFT, which in a few left the potential's cell as it was.", "In our tests the cohesive energies of 22 transition metals missed by 0.4 eV per atom on average, and a compound carries its elements' errors in proportion.", "Our list of phases has no other structure of this formula, so none was compared.", "Without spin–orbit coupling, a narrow gap in r²SCAN+rVV10 of a compound of Sb, Te, Hg or Tl can be too wide as well as too narrow."], "caution": "Some of these results are doubtful; see the notes after them.", "values": {"formation_energy_eV_per_atom": -0.311, "energy_above_hull_meV_per_atom": 35, "cohesive_energy_eV_per_atom": 2.96, "band_gap_eV": 0.62, "gap_is_direct": false, "least_direct_gap_eV": 1.15, "density_g_per_cm3": 8.32, "volume_Å3_per_atom": 23.19, "magnetic_order": "none", "formation_energy_with_spin_orbit_eV_per_atom": -0.312, "band_gap_with_spin_orbit_eV": 0.6, "least_direct_gap_with_spin_orbit_eV": 1.14, "dimensions_of_bonding": 2, "is_polar": false, "nearest_neighbours_Å": {"Pd–Se": 2.47, "Hg–Se": 2.51}, "neighbours": {"Hg": "6 Se (2 at 2.51 and 4 at 3.42 Å, the nearest two 180° apart)", "Pd": "6 Se (4 at 2.47 and 2 at 3.42 Å) [PdSe₄ square, angles 84 to 96°]", "Se": "3 Pd (2 at 2.47 and 1 at 3.42 Å) and 3 Hg (1 at 2.51 and 2 at 3.42 Å)"}, "shortest_distances_of_other_pairs_Å": {"Hg–Hg": 3.65, "Pd–Pd": 3.65, "Hg–Pd": 3.68}, "lowest_mixture_of_other_formulas": [{"formula": "HgPd2Se3", "space_group": "P-3m1", "share_of_atoms": 0.75, "formation_energy_eV_per_atom": -0.377, "structure_is_by_analogy": true}, {"formula": "HgSe", "space_group": "P3_221", "share_of_atoms": 0.25, "formation_energy_eV_per_atom": -0.254, "structure_is_from": "the Materials Project"}], "energy_above_that_mixture_meV_per_atom": 35}, "structure": {"cell": {"a": 8.238, "b": 3.652, "c": 6.391, "beta": 105.21}, "sites": [["Hg", "2a", 0, 0, 0], ["Pd", "2d", 0, 0.5, 0.5], ["Se", "4i", 0.1625, 0, 0.7177]], "relaxed_in": "r²SCAN+rVV10", "before_relaxation": {"source": "a calculated one from the Alexandria database", "space_group": "C2/m", "cell": {"a": 8.892, "b": 3.718, "c": 6.396, "beta": 104.85}, "sites": [["Hg", "2a", 0, 0, 0], ["Pd", "2d", 0, 0.5, 0.5], ["Se", "4i", 0.1516, 0, 0.7131]]}}, "notes_on_the_results": {"notes": ["With a gap as narrow as this crystal's, r²SCAN+rVV10 can put the wrong valley lowest, as it does in Ge.", "Through its 6 Se, Hg shares edges with 6 Hg and 6 Pd, and corners with 6 Pd. Through its 6 Se, Pd shares edges with 6 Hg and 6 Pd, and corners with 6 Hg.", "The strongest bonds, judged by their lengths, form layers, and the shortest contact between those is Hg–Se at 3.42 Å.", "The formation energy is relative to solid Hg, fcc Pd (ferromagnetic in r²SCAN+rVV10, unlike the real metal; the moments lower that metal by about 10 meV per Pd atom) and trigonal Se.", "The HgSe in the mixture lies 24 meV per atom below its usual form, which is in space group F-43m (COD 9000047).", "No moments survive from a start with parallel spins.", "The band gap is indirect, from a point near k = (0.03, 0, −0.31) to a point near k = (0.96, 0.29, 0.02). The least direct gap lies at a point near k = (0.65, 0.28, 0.2). Here k is in the reciprocal axes of the conventional cell."]}, "run_times": {"relaxation_and_ground_state": ["The learned potential PET-MAD, first guess at the structure, which DFT may not use (4 atoms): 12 s on 4 vCPUs (AMD EPYC).", "r²SCAN+rVV10 single point, 3 runs (4 atoms): from 7 s (120 k-points) to 18 s (512 k-points) on 4 vCPUs (Intel Xeon), summing to 36 s.", "r²SCAN+rVV10 relaxation (4 atoms, 200 k-points, 8 steps): 22 s on 4 vCPUs (Intel Xeon).", "r²SCAN+rVV10 relaxation (4 atoms, 400 k-points, 7 steps): 20 s on 16 vCPUs (Intel Xeon).", "r²SCAN+rVV10 single point with band energies (4 atoms, 240 k-points, bands at 370 k-points): 15 s on 16 vCPUs (Intel Xeon).", "r²SCAN+rVV10 single point with band energies, 3 runs (4 atoms, 240 k-points): from 6 s (bands at 15 k-points) to 13 s (bands at 45 k-points) on 4 vCPUs (Intel Xeon), summing to 28 s.", "r²SCAN+rVV10+SOC single point with band energies (4 atoms, 120 k-points, bands at 15 k-points): 15 s on 4 vCPUs (Intel Xeon).", "Together these used 17 vCPU-minutes."]}}